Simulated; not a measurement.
{"formula": "KNaAl2H8", "space_group": "R-3m", "property": "effective masses", "method": {"name": "r²SCAN without spin–orbit coupling or phonons, as the bare bands' conductivity masses, averaged over each edge's carriers at 300 K", "program": "The DFT code and BoltzTraP2 26.3.1", "known_error": "In our tests against HSE06 with spin–orbit coupling, r²SCAN's mean masses were 8% off for the electrons of 12 semiconductors and 13% off for the holes of nine, which were mostly too light."}, "notes": ["A carrier's mass is the harmonic mean over directions.", "The distance to the next band is the least at one k-point, among the states within 0.1 eV of the edge.", "Coordinates of k are in the reciprocal axes of the conventional cell.", "The remaining notes are on the crystal's structure and ground state.", "The gap in r²SCAN is typically 20 to 30% too narrow, by our tests."], "structure": {"cell": {"a": 5.466, "c": 18.911}, "sites": [["K", "3a", 0, 0, 0], ["Na", "3b", 0, 0, 0.5], ["Al", "6c", 0, 0, 0.2282], ["H", "6c", 0, 0, 0.1425], ["H", "18h", 0.1718, 0.8282, 0.4099]], "relaxed_in": "r²SCAN", "starting_structure": "a calculated one from the Open Quantum Materials Database"}, "values": {"electron_mass_mₑ": 0.59, "electron_masses_by_direction_mₑ": {"in the ab plane": 0.46, "along c": 1.2}, "electron_density_of_states_mass_mₑ": 0.61, "effective_density_of_conduction_states_at_300_K_per_cm3": 1.2e+19, "conduction_bottom_at": "zone-boundary point k = (0, 0, 1.5)", "distance_to_the_next_conduction_band_eV": 0.33, "hole_mass_mₑ": 1.7, "hole_masses_by_direction_mₑ": {"in the ab plane": 1.4, "along c": 3.1}, "hole_density_of_states_mass_mₑ": 6.0, "effective_density_of_valence_states_at_300_K_per_cm3": 3.7e+20, "valence_top_at": "near k = (0.25, 0.38, 1)", "distance_to_the_next_valence_band_eV": 0.28}, "ground_state": {"method": "r²SCAN", "program": "dft", "energy_above_hull_meV_per_atom": 6, "magnetic_order": "none"}, "run_times": {"this_property": ["r²SCAN single point with band energies, 3 runs (12 atoms, 108 k-points): from 5 s (bands at 3 k-points) to 8 s (bands at 40 k-points) on 4 vCPUs (AMD EPYC), summing to 18 s.", "r²SCAN single point with band energies, 4 runs (12 atoms, 108 k-points): from 3 s (bands at 264 k-points) to 5 s (bands at 262 k-points) on 16 vCPUs (AMD EPYC), summing to 14 s.", "BoltzTraP2, band interpolation and Boltzmann transport (12 atoms, 6 bands, 529 irreducible k-points): 17 s on 4 vCPUs (Intel Xeon).", "Together these used 6.1 vCPU-minutes."]}}